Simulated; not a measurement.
{"formula": "C17H12F12N12", "space_group": "I-4", "property": "refractive index and optical absorption", "method": {"name": "r²SCAN+rVV10 by independent particles, moved to HSE06's gap, without excitons, local fields, phonons or spin–orbit coupling", "program": "dft", "known_error": "In our tests on three crystals of molecules or rare-gas atoms the refractive index was 6 to 9% too high, partly because their relaxed cells are denser than the measured ones."}, "notes": ["The onsets rest on HSE06's gap, which is too narrow in such crystals, and leave out excitons, which lower a real edge and so take back much of that error, or reverse it. In our two tests, that gap lay 0.3 and 0.4 eV above the measured edge of absorption.", "Coordinates of k are in the reciprocal axes of the conventional cell.", "The remaining notes are on the crystal's structure and ground state.", "In a crystal of molecules, the gap in r²SCAN+rVV10 was typically 35 to 45% narrower than by G₀W₀ in our tests."], "values": {"refractive_index_at_long_wavelengths": 1.61, "electronic_permittivity": 2.58, "refractive_index_at_589_nm": 1.62, "refractive_index_at_589_nm_by_polarisation": {"across c": 1.65, "along c": 1.57}, "birefringence_at_long_wavelengths": 0.081, "birefringence_at_589_nm": 0.087, "abbe_number": 45, "onset_of_direct_absorption_at_1_per_μm_eV": 6.3, "onset_above_band_gap_eV": 0.02, "onset_of_direct_absorption_at_10_per_μm_eV": 6.39, "direct_absorption_at_589_nm_per_μm": 0, "efficiency_of_an_ideal_solar_cell_0.5_μm_thick_by_direct_absorption_percent": 0.0}, "structure": {"cell": {"a": 11.66, "c": 7.951}, "sites": [["C", "2a", 0, 0, 0], ["C", "8g", 0.0293, 0.3036, 0.4546], ["C", "8g", 0.0665, 0.9198, 0.8809], ["C", "8g", 0.0993, 0.7102, 0.9285], ["C", "8g", 0.154, 0.3223, 0.473], ["H", "8g", 0.0091, 0.8859, 0.7852], ["H", "8g", 0.032, 0.1342, 0.1821], ["H", "8g", 0.0341, 0.682, 0.8425], ["N", "8g", 0.1186, 0.8214, 0.9621], ["N", "8g", 0.1664, 0.2045, 0.9249], ["N", "8g", 0.2315, 0.2602, 0.3849], ["F", "8g", -0.007, 0.3199, 0.2954], ["F", "8g", -0.0021, 0.1957, 0.4963], ["F", "8g", 0.03, 0.6239, 0.5534]], "relaxed_in": "r²SCAN+rVV10", "starting_structure": "a measured one from the Crystallography Open Database"}, "ground_state": {"method": "r²SCAN+rVV10", "program": "dft", "energy_above_hull_meV_per_atom": 316, "magnetic_order": "none"}, "notes_on_the_results": {"notes": ["Every transition is moved up by 1.07 eV, which makes the least direct gap 6.30 eV, as in HSE06. That is also its band gap, to within 0.02 eV.", "The transition across r²SCAN+rVV10's least direct gap, at the zone-boundary point k = (0.5, 0, 0.5), is weak: its Kane energy 2|p|²/m is 0.07 eV, as a mean over polarisations (0.05 across c and 0.10 along c). The first transition at that point whose mean Kane energy is 1 eV or more lies 0.20 eV higher. But absorption is strong just above that gap, so the transition across the least direct gap doesn't describe the edge.", "Up to 13 eV, the mean ε₂, smoothed by 0.1 eV, has 5 peaks, of which the lowest in energy and the most prominent are 3.1 at 6.6 eV, 5.1 at 7.4 eV, 1.5 at 8.2 eV and 1.1 at 10.8 eV.", "The remaining notes are on the crystal's structure and ground state.", "Its volume ends 7% smaller than in the measured structure from which it began. The calculation leaves out thermal and zero-point expansion."]}, "run_times": {"this_property": ["HSE06 single point with band energies (53 atoms, 3×3×3 k-mesh, bands at 5 k-points): 51 s on 16 vCPUs (AMD EPYC).", "r²SCAN+rVV10 single point with independent-particle optics (53 atoms, 32 k-points, 16-point k-mesh for the optics, 242 bands, k·p interpolation between the k-points): 50 s on 16 vCPUs (Intel Xeon).", "r²SCAN+rVV10 single point with independent-particle optics (53 atoms, 32 k-points, 1 k-point for the optics, 87 empty bands): 45 s on 16 vCPUs (Intel Xeon).", "Together these used 39 vCPU-minutes."]}}